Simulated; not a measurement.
{"formula": "La6As5F", "space_group": "C2/m", "property": "optical response and colour of a metal", "method": {"name": "r²SCAN+rVV10", "program": "dft", "known_error": "In our tests on 21 metals, its reflectance near 633 nm missed the measured one by 4 percentage points in the median, but by 19 to 28 in copper, TiN and AuAl₂, and in an earlier test by 38 in VN."}, "notes": ["The spectrum is that of independent particles, without local fields or spin–orbit coupling. The free electrons' damping isn't calculated, but taken as 0.1 eV. The transitions between bands are smeared by 0.1 eV, and their lifetimes, which would smooth peaks and dips, are left out.", "A reflectance is a flat surface's at normal incidence, and the colour is that of its mirror reflection in daylight. They and ε are means over polarisations. The film is free-standing and has that mean ε, and the sunlight is AM1.5G. The sphere is far smaller than the wavelength, and a value for a range is a mean over photon energy.", "r²SCAN+rVV10 misplaces the f levels of La, so the transitions from or to them are unreliable.", "The lowest plasmon is taken as the first energy at which ε₁ rises through zero with an ε₂ under 2, or under 5 if that zero is sharp. The strongest peak of energy loss can lie far higher."], "structure": {"cell": {"a": 7.43, "b": 12.86, "c": 7.43, "beta": 109.55}, "sites": [["La", "4i", 0.2494, 0, 0.7524], ["La", "8j", 0.2503, 0.1666, 0.2507], ["As", "2a", 0, 0, 0], ["As", "4g", 0, 0.3315, 0], ["As", "4h", 0, 0.1665, 0.5], ["F", "2d", 0, 0.5, 0.5]], "relaxed_in": "r²SCAN+rVV10", "starting_structure": "a calculated one from the Alexandria database"}, "values": {"unscreened_plasma_energy_of_free_electrons_eV": 3.22, "polarisation_of_plasmon_and_onset": "none, as they are those of the mean ε", "lowest_plasmon_eV": 1.16, "interband_onset_eV": null, "width_of_clear_window_above_plasmon_eV": 0.0, "reflectance_percent": {"450 nm": 30, "550 nm": 31, "633 nm": 29, "650 nm": 29}, "permittivity_at_633_nm": {"ε1": 9.1, "ε2": 5.1}, "interband_ε2": {"0.5 eV": 11, "0.75 eV": 3.5, "1 eV": 1.5, "1.25 eV": 0.92, "1.5 eV": 0.99, "2 eV": 5.4, "3 eV": 6.7, "5 eV": 6.7}, "colour_CIELAB": {"L*": 62, "a*": -1, "b*": 0, "C*": 1}, "sunlight_absorbed_by_an_opaque_piece_percent": 66, "daylight_through_a_10_nm_film_percent": 50, "width_of_hyperbolic_range_eV": 0.0, "absorption_of_a_small_sphere_in_water_um2_per_um3": {"400 to 700 nm": 9.8, "700 to 1350 nm": 12}, "mean_interband_ε2_from_800_to_2500_nm": 2.7}, "ground_state": {"method": "r²SCAN+rVV10", "program": "dft", "energy_above_hull_meV_per_atom": 41, "magnetic_order": "none"}, "notes_on_the_results": {"notes": ["With the transitions between bands, the lowest plasmon lies at 1.16 eV, where the mean ε₁ rises through zero and ε₂, with the free electrons' part, is 1.8.", "Up to 8 eV, the mean ε₂ of the transitions between bands has local peaks of 10 at 3.6 eV and 8.1 at 6.1 eV. It is already over 1 at 0.3 eV, the lowest energy that is looked at, so no onset is given. But it falls under 1 higher up. Counting only energies below 5 eV, it stays there longest from 1.21 eV, and that stretch ends at 1.50 eV. It is over 1 at the plasmon, so no clear window, in which it would stay under 1, opens there.", "Between 0.5 and 5 eV, a small sphere of it in water absorbs with its most prominent peak at 1.02 eV, where its cross-section for each volume is 44 μm² per μm³ and ε is −3.0 + 2.2i for the polarisation that absorbs most. By 5 eV that cross-section has risen further, to 53. The sphere's plasmon needs ε₁ near −3.5 and a small ε₂.", "From 6.16 eV to 6.36 eV, ε₁ is negative for one polarisation and positive for another, and that is the widest of several such stretches. But to count as hyperbolic it has to be larger in size than ε₂ in both, and no such range is 0.05 eV wide. Within that stretch it comes nearest at 6.24 eV, where ε is −0.26 + 7.6i at 55° from c and 0.34 + 8.0i along b."]}, "run_times": {"this_property": ["r²SCAN+rVV10 single point with independent-particle optics (12 atoms, 192 k-points, 96-point k-mesh for the optics, 240 bands, k·p interpolation between the k-points): 91 s on 16 vCPUs (AMD EPYC)."]}}